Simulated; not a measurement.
{"formula": "CaMg5Sb4", "space_group": "P-3m1", "property": "refractive index and optical absorption", "method": {"name": "r²SCAN+rVV10 by independent particles, moved to HSE06's gap, without excitons, local fields, phonons or spin–orbit coupling", "program": "dft", "known_error": "In our tests on 54 crystals with direct gaps over 1.2 eV, it missed the refractive index measured below the gap by 3% on average, while Abbe numbers were about a quarter too high, and absorption near the edge was often only half the measured."}, "notes": ["If p, d or f levels of Sb form a band edge, spin–orbit coupling mixes them, which can brighten a weak or forbidden transition, though not one that parity forbids, and can shrink the spread between polarisations.", "Coordinates of k are in the reciprocal axes of the conventional cell.", "The remaining notes are on the crystal's structure and ground state.", "Without spin–orbit coupling, a narrow gap in r²SCAN+rVV10 of a compound of Sb, Te, Hg or Tl can be too wide as well as too narrow.", "With spin–orbit coupling a gap in r²SCAN+rVV10 is usually too narrow, so it needn't be nearer the real one than the gap without."], "caution": "Some of these results are doubtful; see the notes after them.", "structure": {"cell": {"a": 4.599, "c": 14.75}, "sites": [["Ca", "1a", 0, 0, 0], ["Mg", "1b", 0, 0, 0.5], ["Mg", "2d", "1/3", "2/3", 0.1907], ["Mg", "2d", "1/3", "2/3", 0.6769], ["Sb", "2d", "1/3", "2/3", 0.3889], ["Sb", "2d", "1/3", "2/3", 0.874]], "relaxed_in": "r²SCAN+rVV10", "starting_structure": "a calculated one, made by putting other elements into a structure from the Materials Project or the Crystallography Open Database and relaxing it with the learned potential PET-OMat"}, "values": {"refractive_index_at_long_wavelengths": 3.2, "electronic_permittivity": 10.2, "refractive_index_at_589_nm": 4.01, "refractive_index_at_589_nm_by_polarisation": {"across c": 3.84, "along c": 4.33}, "birefringence_at_long_wavelengths": 0.113, "birefringence_at_589_nm": 0.493, "abbe_number": null, "onset_of_direct_absorption_at_1_per_μm_eV": 2.06, "onset_above_band_gap_eV": 1.24, "onset_of_direct_absorption_at_10_per_μm_eV": 2.45, "direct_absorption_at_589_nm_per_μm": 2.5, "efficiency_of_an_ideal_solar_cell_0.5_μm_thick_by_direct_absorption_percent": 6.4}, "ground_state": {"method": "r²SCAN+rVV10", "program": "dft", "energy_above_hull_meV_per_atom": 5, "magnetic_order": "none"}, "notes_on_the_results": {"notes": ["Every transition is moved up by 0.11 eV, which makes the least direct gap 1.89 eV, as in HSE06. The band gap in HSE06 is 0.82 eV, and without phonons nothing is absorbed between the two.", "The transition across r²SCAN+rVV10's least direct gap, at a point near k = (0, 0.45, 0.2), is weak: its Kane energy 2|p|²/m is 0.01 eV, as a mean over polarisations (0.02 across c and 0.00 along c). The first transition at that point whose mean Kane energy is 1 eV or more lies 0.22 eV higher.", "Some polarisation reaches 1 per μm at 2.03 eV, and at 2.11 eV all of them do, a spread of 0.08 eV. By axis, it is first reached at 2.11 eV across c and 2.03 eV along c.", "Up to 9 eV, the mean ε₂, smoothed, has a peak of 28 at 3.5 eV.", "Light of 589 nm lies above the direct gap, so the index there is the real part of a complex one, which we haven't tested and which can change fast with the wavelength. The mean index rises by 0.5942 from 656 to 486 nm, for an Abbe number of 5.1, which doesn't count, since the crystal absorbs at or near those wavelengths.", "Sunlight (AM1.5G) offers 53.2 mA/cm² above the band gap of 0.82 eV, of which a film 500 nm thick on a mirror, with no reflection at its front, absorbs 13.9 by direct transitions. With only the radiative loss of a perfect absorber with that gap, a film's efficiency would be 6.4%. With so indirect a gap a real film also absorbs with a phonon's help, as silicon does, and could be far more efficient.", "Spin–orbit coupling, which is left out, narrows the least direct gap by 0.15 eV, and may move the onsets by as much.", "The onsets share the error of HSE06's gap. In our tests on 27 semiconductors to which it gave under 1 eV, HSE06 missed the measured gap by 0.2 eV on average."]}, "run_times": {"this_property": ["HSE06 single point with band energies (10 atoms, 72 k-points, bands at 2 k-points): 37 s on 16 vCPUs (AMD EPYC).", "r²SCAN+rVV10 single point with independent-particle optics, 2 runs (10 atoms, 144 k-points): 25 s (1 k-point for the optics, 24 empty bands) and 3.0 min (54 empty bands) on 4 vCPUs (AMD EPYC).", "Together these used 24 vCPU-minutes."]}}